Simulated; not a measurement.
{"series": "Decomposition of MOI2 in the gas", "what_changes": "the metal M", "about": "These values are gathered from the members' own records, and the series may have further members that aren't given here. A pair of members is compared in the methods that have both. The methods disagree on it if two put it in opposite orders, each by more than any stated margin, and it's otherwise too close to tell if one is within that margin. Signs are counted likewise. A percentage is null where the mean size is within the margin. Agreement between methods doesn't show that they're right.", "quantities": [{"quantity": "log10 of the forward rate per second of the first step of decomposition, or of a ceiling on it, at 300 °C", "methods_and_checks": ["Single points in Gaussian bases in the DFT code, on PBE0-D3(BJ) structures, for the single steps that a search with the learned potential OrbMol-v2 found likeliest. Saddles have transition-state theory's rates, and bonds that break without one a ceiling, from rejoining at every collision. The rates are for 10 Pa of the vapour in 100 Pa of N2, and are forward ones alone, so less is lost where the products rejoin. Surfaces, chains and routes of several steps aren't counted, and can be far faster. Against 5 measured rates of silanes' and aluminium alkyls' eliminations at high pressure, the rates were off by a mean factor of 18.1 in ωB97M-V, 19.8 in PBE0-D3(BJ) and 86.0 in r²SCAN-D4. As free-energy barriers, in ωB97M-V, 8 differences between them of over 0.2 eV (0.68 on average) were 29% off, and 100% had the right sign. So ωB97M-V missed our pass mark (tenfold, with differences under 50% off and 85% right in sign). No transition metal's rate was checked, nor the slowing at low pressure."], "members": [{"member": "MoOI2", "note": "In ωB97M-V at 300 °C the fastest is MoOI2 → MoOI + I, which has only a ceiling. It's for single molecules, with no oligomer counted.", "ωB97M-V": -13.4, "PBE0-D3(BJ)": -14.5, "r²SCAN-D4": -14.6, "ωB97M(2)": -15.0, "CCSD(T)": -14.3}, {"member": "WOI2", "note": "In ωB97M-V at 300 °C the fastest is WOI2 → WOI + I, which has only a ceiling. It's for single molecules, with no oligomer counted.", "ωB97M-V": -15.1, "PBE0-D3(BJ)": -16.0, "r²SCAN-D4": -16.2, "ωB97M(2)": -16.5, "CCSD(T)": -15.9}], "agreement": {"margin": 0.5, "all methods": {"on_each_member's_sign": {"agree": 2, "disagree": 0}, "on_each_pair's_order": {"agree": 1, "disagree": 0}}, "PBE0-D3(BJ) against ωB97M-V": {"on_each_member's_sign": {"agree": 2, "disagree": 0}, "on_each_pair's_order": {"agree": 1, "disagree": 0}, "mean_difference": -1.0, "mean_absolute_difference_as_percent_of_the_mean_size": 7.0, "mean_absolute_difference_in_changes_between_members_as_percent_of_their_mean_size": 11.8}, "r²SCAN-D4 against ωB97M-V": {"on_each_member's_sign": {"agree": 2, "disagree": 0}, "on_each_pair's_order": {"agree": 1, "disagree": 0}, "mean_difference": -1.15, "mean_absolute_difference_as_percent_of_the_mean_size": 8.1, "mean_absolute_difference_in_changes_between_members_as_percent_of_their_mean_size": 5.9}, "ωB97M(2) against ωB97M-V": {"on_each_member's_sign": {"agree": 2, "disagree": 0}, "on_each_pair's_order": {"agree": 1, "disagree": 0}, "mean_difference": -1.5, "mean_absolute_difference_as_percent_of_the_mean_size": 10.5, "mean_absolute_difference_in_changes_between_members_as_percent_of_their_mean_size": 11.8}, "CCSD(T) against ωB97M-V": {"on_each_member's_sign": {"agree": 2, "disagree": 0}, "on_each_pair's_order": {"agree": 1, "disagree": 0}, "mean_difference": -0.85, "mean_absolute_difference_as_percent_of_the_mean_size": 6.0, "mean_absolute_difference_in_changes_between_members_as_percent_of_their_mean_size": 5.9}}}]}